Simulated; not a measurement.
{"formula": "Na3Mn3USe8", "space_group": "R-3m", "property": "band gap", "method": {"name": "HSE06, without phonons or spin–orbit coupling", "program": "dft", "known_error": "In our tests HSE06 and r²SCAN disagreed on which magnets are half-metals, as on Co₂MnSi and Co₂FeSi, and we have no test of one spin's gap against measurement."}, "notes": ["HSE06 exaggerates a metal's splitting of the spins, and can make a half-metal of one that really has no such gap, or no moments.", "The calculation keeps the crystal's symmetry, so it could miss a gap that needs orbitals or charges to order, or atoms to pair.", "The remaining notes are on the crystal's structure and ground state.", "A partly filled 5f shell has several states in r²SCAN, and a calculation can end in one that is up to 0.1 eV per atom above the lowest, with another gap and another ranking of the magnetic orders.", "The ground state's moments on uranium are the spins alone, without the orbital moments that spin–orbit coupling brings. The real moments on uranium, and their order, may be quite different, or they may vanish.", "r²SCAN puts the filled 5f levels of uranium too high and the empty ones too low, which can close a gap, and then makes its magnetic order unreliable.", "Without a U, r²SCAN can turn an insulating sulfide or selenide with moments into a metal, as r²SCAN did GaV₄S₈ in our tests, though most such metals had no gap in HSE06 either.", "r²SCAN can give a metal moments that are too large, or that the real one lacks, and can choose the wrong order."], "caution": "The crystal's structure or ground state is in some doubt; see the notes after the results.", "values": {"band_gap_eV": 0.0, "gap_of_one_spin_eV": 2.94}, "structure": {"cell": {"a": 7.669, "c": 20.976}, "sites": [["Na", "9d", 0.5, 0, 0.5], ["Mn", "9e", 0.5, 0, 0], ["U", "3a", 0, 0, 0], ["Se", "6c", 0, 0, 0.2654], ["Se", "18h", 0.1601, 0.8399, 0.5936]], "relaxed_in": "r²SCAN", "starting_structure": "a calculated one from the Alexandria database"}, "ground_state": {"method": "r²SCAN", "program": "dft", "energy_above_hull_meV_per_atom": 34, "band_gap_eV": 0.0, "band_gap_with_spin_orbit_eV": 0.0, "magnetic_order": "ferromagnetic", "kind_of_order_is_decided_in_this_method": false}, "notes_on_the_results": {"notes": ["It is a half-metal in HSE06: the minority spin has a gap of 2.94 eV, with the Fermi level about 0.8 eV above the gap's lower edge.", "In r²SCAN it is a half-metal too.", "The remaining notes are on the crystal's structure and ground state.", "The magnetic order is undecided, since the lowest states are too close to rank with confidence."]}, "run_times": {"this_property": ["HSE06 single point with band energies (15 atoms, 50 k-points, bands at 6 k-points, spin-polarised): 11 min on 16 vCPUs (Intel Xeon).", "HSE06 single point with band energies (15 atoms, 50 k-points, bands at 6 k-points, spin-polarised): 8.3 min on 32 vCPUs (Intel Xeon).", "PBEsol+U single point, 5 runs (15 atoms, 2×2×2 k-mesh, spin-polarised): 26 to 68 s each on 4 vCPUs (Intel Xeon), summing to 3.5 min.", "PBEsol+U search for the lowest filling of the orbitals (15 atoms, 2×2×2 k-mesh, spin-polarised, light settings): 8.8 min on 4 vCPUs (Intel Xeon).", "Together these used 8.1 vCPU-hours."]}}